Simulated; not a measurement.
{"material": "amorphous Si₅₈La₂₅Al₁₇ oxynitride with 45% N", "family": "silicate glasses and oxynitrides", "design": {"base": "Si", "second": "La", "second_percent": 25, "third": "Al", "third_percent": 17, "fourth": null, "fourth_percent": 0, "nitrogen": 45}, "nominal_atomic_percent": {"Al": 6.91, "La": 10.16, "N": 26.72, "O": 32.65, "Si": 23.57}, "method": "One cell of this glass, which learned potentials quenched from the melt and DFT then relaxed. One cell's values scatter about the glass's. Springs kept the hot anions from pairing. So fast a quench leaves more disorder than a real glass has, and the composition may really crystallise or unmix. VASP then calculated the cells in r²SCAN+rVV10 at one k-point, without spin. A learned potential proposes how the ions follow a strain or a field, and directions in which it slides are pinned. That can leave one cell's modulus a fifth too high. The moduli are Voigt's averages, an upper bound. Neighbours are counted within 1.32 times the cation's usual distance to its three nearest anions, and their means are over the cations. The mean bond length averages each kind of bond's median. The formation energy is from the elements' crystals and molecules, with no correction. The electrons' responses are plain r²SCAN's. The spectrum is of independent electrons on a finer mesh, with the empty bands raised by HSE06's shift. Tauc's line is fitted where α is 30,000 to 200,000 per cm, and no gap is given where it ends well below the cells' lowest transitions. The index is at 633 nm, from ε∞ in a finite field, with that spectrum's dispersion.", "check_against_measurements": {"summary": "Against measurements on dense films and bulk glasses of oxides and oxynitrides, this method's mean error, and its root-mean-square error in a change, were: density 1% low and 5% (45 cases); Young's modulus 18% low and 21% (29 cases); index 1% high and 3% (34 cases); dielectric constant κ 3% low and 37% (76 cases); Tauc gap 13% low and 23% (31 cases, and 1 with no value). Over amorphous materials of all sorts, they were 1% high and 2% for 50 bond lengths, and 1% high and 13% for 53 coordination numbers. No formation energy or thermal conductivity was compared.", "properties": {"density": {"bar": "met", "least_change_taken_as_resolved": "12%"}, "Young's modulus": {"bar": "missed, with an error in a change of 21% (23% among films), against a bar of 11% and 64% for predicting no change", "least_change_taken_as_resolved": "26%"}, "refractive index": {"bar": "missed, with an error in a change of 4.1% among films, against a bar of 3.5% and 19% for predicting no change", "least_change_taken_as_resolved": "7%"}, "dielectric constant κ": {"bar": "missed, with an error in a change of 37% (45% among films), against a bar of 15% and 90% for predicting no change", "least_change_taken_as_resolved": "57%"}, "Tauc gap": {"bar": "missed, with an error in a change of 23%, against a bar of 9% and 39% for predicting no change", "least_change_taken_as_resolved": "26%"}, "mean bond length": {"bar": "missed, with an error in a change of 2.7% among films, against a bar of 2% and 22% for predicting no change", "least_change_taken_as_resolved": "4%"}, "mean coordination number": {"bar": "missed, with an error in a change of 13% (15% among films), against a bar of 10% and 69% for predicting no change", "least_change_taken_as_resolved": "17%"}}}, "atoms_in_the_cell": {"Al": 7, "La": 10, "N": 27, "O": 33, "Si": 24}, "density_g_per_cm3": 4.021, "youngs_modulus_gpa": 117.027, "mean_coordination": 4.756, "mean_bond_length_angstrom": 2.038, "formation_energy_ev_per_atom": -2.325, "static_dielectric_constant": 12.772, "refractive_index": 1.937, "tauc_gap_ev": 4.455, "bulk_modulus_gpa": 95.377, "shear_modulus_gpa": 45.167, "electronic_dielectric_constant": 3.653, "hse06_gap_between_levels_at_gamma_ev": 4.362, "failures": [], "structure_from_the_learned_potential": {"cubic_cell_side_angstrom": 10.922, "positions_angstrom": {"Al": [[6.379, 2.144, 9.424], [6.267, 9.061, 6.678], [0.276, 9.783, 2.542], [8.166, 0.761, 6.922], [7.932, 3.724, 7.524], [1.91, 7.296, 7.044], [10.155, 6.059, 7.396]], "La": [[7.548, 4.58, 0.222], [9.512, 9.078, 8.316], [4.603, 6.01, 5.189], [2.019, 10.489, 5.111], [3.809, 6.122, 1.329], [1.38, 10.897, 10.551], [7.961, 10.641, 0.659], [5.301, 1.478, 5.536], [0.773, 2.588, 6.903], [0.046, 6.742, 0.892]], "N": [[7.341, 5.507, 3.391], [4.705, 8.667, 7.569], [3.455, 0.348, 6.906], [4.093, 10.359, 3.499], [1.167, 4.387, 9.515], [6.439, 6.653, 0.886], [9.565, 10.343, 3.228], [10.364, 9.967, 6.084], [1.515, 0.363, 2.531], [3.497, 3.91, 0.142], [3.824, 2.027, 2.307], [9.41, 4.727, 1.869], [8.526, 7.543, 2.508], [7.74, 0.999, 9.65], [4.718, 8.182, 10.342], [5.459, 7.651, 3.371], [2.303, 2.051, 8.923], [1.351, 2.117, 0.474], [1.328, 3.303, 3.098], [0.513, 8.584, 3.962], [3.233, 6.433, 8.264], [2.404, 6.979, 5.283], [9.784, 4.251, 7.699], [10.797, 5.937, 3.708], [0.619, 6.779, 8.352], [3.632, 10.537, 9.32], [6.163, 6.686, 8.958]], "O": [[9.608, 5.399, 10.197], [6.562, 7.378, 6.327], [5.805, 3.529, 4.567], [10.106, 1.98, 2.072], [10.053, 10.902, 9.976], [8.399, 0.784, 5.195], [5.811, 10.462, 0.324], [2.069, 6.613, 10.73], [7.673, 2.846, 2.696], [9.783, 3.528, 4.218], [1.977, 6.91, 2.477], [3.37, 10.32, 0.919], [7.217, 3.68, 9.139], [5.845, 9.87, 5.218], [1.012, 4.353, 5.608], [3.572, 4.655, 3.539], [5.04, 1.9, 8.334], [7.558, 10.057, 7.366], [8.634, 6.887, 7.901], [5.557, 4.108, 1.927], [9.692, 1.215, 7.752], [6.999, 5.014, 6.828], [0.186, 9.098, 0.947], [2.037, 9.078, 7.393], [7.234, 2.22, 6.943], [8.622, 8.429, 4.889], [0.209, 1.191, 4.956], [7.737, 8.614, 10.254], [5.775, 2.363, 0.161], [9.933, 2.738, 9.917], [6.978, 9.73, 2.948], [10.529, 7.224, 6.126], [3.133, 2.273, 4.925]], "Si": [[9.321, 1.33, 9.356], [4.578, 2.988, 1.051], [3.007, 3.126, 3.533], [9.842, 0.191, 4.837], [0.343, 4.293, 4.158], [10.247, 8.522, 5.245], [3.617, 1.169, 8.432], [0.864, 1.996, 2.065], [5.458, 9.358, 3.695], [6.804, 6.954, 2.525], [1.841, 5.992, 9.233], [4.475, 9.86, 10.668], [9.093, 5.916, 3.087], [8.432, 9.059, 3.405], [6.441, 7.64, 10.419], [7.108, 6.449, 7.531], [2.147, 3.141, 10.296], [4.566, 7.4, 8.732], [9.275, 3.238, 2.684], [3.302, 0.325, 2.314], [10.351, 4.236, 9.352], [3.474, 9.776, 7.756], [1.322, 7.059, 3.968], [6.568, 3.962, 3.255]]}}, "structure_relaxed_by_dft": {"cubic_cell_side_angstrom": 10.926, "positions_angstrom": {"Al": [[6.389, 2.131, 9.449], [6.265, 9.066, 6.681], [0.271, 9.781, 2.531], [8.183, 0.756, 6.895], [7.934, 3.721, 7.529], [1.888, 7.313, 7.051], [10.153, 6.069, 7.392]], "La": [[7.546, 4.546, 0.245], [9.546, 9.075, 8.288], [4.584, 6.03, 5.202], [1.999, 10.488, 5.124], [3.816, 6.14, 1.328], [1.403, 10.89, 10.583], [8.004, 10.591, 0.654], [5.307, 1.469, 5.548], [0.795, 2.597, 6.928], [0.052, 6.716, 0.905]], "N": [[7.335, 5.512, 3.385], [4.693, 8.672, 7.563], [3.433, 0.348, 6.915], [4.086, 10.381, 3.519], [1.17, 4.384, 9.507], [6.446, 6.638, 0.88], [9.565, 10.35, 3.214], [10.36, 9.998, 6.06], [1.513, 0.361, 2.507], [3.485, 3.926, 0.154], [3.815, 2.039, 2.318], [9.428, 4.734, 1.884], [8.526, 7.552, 2.514], [7.779, 1.026, 9.716], [4.727, 8.18, 10.342], [5.448, 7.662, 3.351], [2.314, 2.056, 8.937], [1.357, 2.125, 0.477], [1.329, 3.299, 3.108], [0.506, 8.586, 3.956], [3.22, 6.447, 8.261], [2.401, 7.005, 5.294], [9.784, 4.261, 7.702], [10.786, 5.941, 3.735], [0.607, 6.787, 8.37], [3.633, 10.529, 9.334], [6.157, 6.685, 8.941]], "O": [[9.613, 5.383, 10.219], [6.548, 7.382, 6.323], [5.811, 3.517, 4.573], [10.106, 1.984, 2.069], [10.095, 10.885, 9.937], [8.395, 0.803, 5.167], [5.845, 10.46, 0.305], [2.073, 6.602, 10.738], [7.672, 2.864, 2.681], [9.779, 3.526, 4.226], [1.976, 6.889, 2.493], [3.408, 10.33, 0.932], [7.218, 3.677, 9.146], [5.835, 9.872, 5.222], [1.014, 4.354, 5.615], [3.577, 4.669, 3.547], [5.061, 1.858, 8.353], [7.562, 10.068, 7.356], [8.631, 6.901, 7.884], [5.544, 4.123, 1.933], [9.695, 1.215, 7.743], [7.015, 5.011, 6.816], [0.175, 9.088, 0.935], [2.012, 9.09, 7.414], [7.237, 2.208, 6.956], [8.62, 8.449, 4.894], [0.219, 1.203, 4.943], [7.757, 8.581, 10.246], [5.757, 2.365, 0.165], [9.981, 2.725, 9.905], [6.97, 9.744, 2.958], [10.547, 7.263, 6.149], [3.142, 2.295, 4.946]], "Si": [[9.352, 1.323, 9.358], [4.568, 2.998, 1.059], [3.012, 3.136, 3.545], [9.842, 0.214, 4.807], [0.339, 4.291, 4.162], [10.25, 8.543, 5.238], [3.619, 1.16, 8.446], [0.862, 1.998, 2.063], [5.45, 9.368, 3.693], [6.802, 6.964, 2.516], [1.84, 5.992, 9.234], [4.496, 9.859, 10.676], [9.087, 5.921, 3.102], [8.429, 9.067, 3.401], [6.444, 7.617, 10.414], [7.107, 6.448, 7.524], [2.151, 3.146, 10.301], [4.562, 7.402, 8.726], [9.279, 3.243, 2.685], [3.302, 0.336, 2.323], [10.36, 4.237, 9.349], [3.461, 9.779, 7.764], [1.311, 7.062, 3.982], [6.563, 3.971, 3.257]]}}, "run_times": ["melt and quench on the learned potential PET-MAD-S 1.6 (with VASP's single points, to correct its pressure), 6 runs (96 to 103 atoms): 3,045 to 7,411 s each on 4 vCPUs (AMD EPYC, Intel Xeon).", "r²SCAN+rVV10 relaxation in VASP, 6 runs (96 to 103 atoms): 266 to 1,409 s each on 16 vCPUs (AMD EPYC, Intel Xeon).", "r²SCAN response to a field in VASP, 4 runs (101 to 103 atoms): 1,020 to 2,012 s each on 16 vCPUs (AMD EPYC, Intel Xeon).", "r²SCAN+rVV10 force constants in VASP, 4 runs (101 to 103 atoms): 706 to 1,376 s each on 16 vCPUs (AMD EPYC).", "r²SCAN+rVV10 elastic constants in VASP, 6 runs (96 to 103 atoms): 796 to 1,820 s each on 16 vCPUs (AMD EPYC, Intel Xeon).", "HSE06 levels in VASP, 4 runs (101 to 103 atoms): 206 to 252 s each on 16 vCPUs (AMD EPYC, Intel Xeon).", "r²SCAN optical spectrum in VASP, 4 runs (101 to 103 atoms): 872 to 1,047 s each on 16 vCPUs (AMD EPYC)."]}